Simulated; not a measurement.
{"formula": "GaAlP2", "space_group": "I-42d", "property": "point defect", "of": {"defect": "interstitial P"}, "method": {"name": "r²SCAN supercell at one k-point, searched from several starting structures in PBEsol, corrected for its size, and set against HSE06's band edges", "program": "VASP 6.6.1, with our DFT code for the band edges and the permittivity, and pydefect 0.10.1 for the correction", "known_error": "This sort of defect wasn't checked systematically, but donors' levels deeper than 0.1 eV were 0.4 eV from measured ones on average, and anion vacancies' 0.6 eV; formation energies were 0.5 eV off for Schottky and Frenkel pairs, nearly all in halides, and a like calculation of neutral oxygen vacancies was 0.8 eV off."}, "notes": ["The remaining notes are on the crystal's structure and ground state.", "The gap in r²SCAN is typically 20 to 30% too narrow, by our tests."], "caution": "Some of these results are doubtful; see the notes after them.", "structure": {"cell": {"a": 5.465, "c": 10.935}, "sites": [["Ga", "4a", 0, 0, 0], ["Al", "4b", 0, 0, 0.5], ["P", "8d", 0.2496, 0.25, 0.125]], "relaxed_in": "r²SCAN", "starting_structure": "a calculated one from the Alexandria database"}, "values": {"host_band_gap_eV": 2.28, "stable_charges": [3, 2, 1, 0, -1], "further_charges_may_be_stable": true, "transition_levels": [{"charges": "+3/+2", "above_valence_band_eV": 0.15, "below_conduction_band_eV": 2.13}, {"charges": "+2/+1", "above_valence_band_eV": 0.2, "below_conduction_band_eV": 2.08}, {"charges": "+1/0", "above_valence_band_eV": 0.83, "below_conduction_band_eV": 1.46}, {"charges": "0/-1", "above_valence_band_eV": 1.36, "below_conduction_band_eV": 0.92}], "formation_energy_with_fermi_level_at_valence_band_top_eV": {"+3": 2.48, "+2": 2.63, "+1": 2.84, "0": 3.66, "-1": 5.03}, "formation_energy_with_fermi_level_in_mid_gap_eV": 3.66, "growth_for_these_energies": {"favours_the_defect": "most", "chemical_potentials_from_elements_at_0_K_eV": {"P": 0.0}, "in_equilibrium_with": ["elemental P"]}, "opposite_growth": {"chemical_potentials_from_elements_at_0_K_eV": {"P": -1.05}, "in_equilibrium_with": ["elemental Ga", "solid GaP from the Materials Project"], "adds_to_formation_energy_eV": 1.05}, "unpaired_electrons": {"+3": 0, "+2": 1, "+1": 0, "0": 1, "-1": 0}, "capture_of_a_carrier": {"charge_before": -1, "captures": "hole", "zero_phonon_line_eV": 1.36, "relaxation_energy_eV": 0.24, "mean_phonon_energy_meV": 38, "huang_rhys_factor": 6.2, "classical_barrier_to_nonradiative_capture_eV": 1.32, "emission_peak_if_radiative_eV": 1.12, "emission_width_at_300_K_eV": 0.28}}, "ground_state": {"method": "r²SCAN", "program": "our DFT code", "energy_above_hull_meV_per_atom": 4, "magnetic_order": "none"}, "notes_on_the_results": {"notes": ["Charges from +3 to −3 were calculated, in a supercell of 48 atoms whose images lie 10.2 Å apart. There, at one mean-value k-point, away from Γ, VASP relaxed 24 defect structures with PBEsol, and then, with r²SCAN, the best at each charge that the defect held. A relaxation stops, often at its first step in the second functional, once it is predicted to gain under 4 meV more in the first or 8 meV in the second, and that gain is counted. One that runs out of steps may have up to 50 meV left. The size correction (after Kumagai and Oba) uses a static permittivity of 10.4.", "Aligned by the mean electrostatic potential, HSE06's valence-band top lies 0.29 eV below r²SCAN's, and its conduction-band bottom 0.08 eV above r²SCAN's, whose gap is 1.92 eV with the supercell's settings. Unless it is said below, a deep level stays put while those edges move, so its depth changes by that edge's shift.", "At a charge of −1, it has 1 P at 2.19 Å, 2 Al at 2.24 to 2.37 Å and 1 Ga at 2.43 Å, and one P atom has moved 1.2 Å away from it. At a charge of 0, with one unpaired electron and 66% of the atoms' spin on two P, it has 1 P at 2.11 Å, 2 Al at 2.29 to 2.42 Å and 1 Ga at 2.50 Å, and one P atom has moved 1.2 Å away from it. At a charge of +1, it has 3 P at 2.26 to 2.35 Å, 2 Al at 2.46 Å and 1 Ga at 2.50 Å. At a charge of +2, with one unpaired electron and 45% of the atoms' spin on one P, it has 3 P at 2.28 Å, 2 Al at 2.61 Å and 1 Ga at 2.66 Å. At a charge of +3, it has 4 P at 2.30 to 2.33 Å.", "These energies put the crystal 4 meV per atom above its competing phases of other formulas, which is within the functional's error, so it is taken as level with them, which narrows the chemical potentials' range or fixes them.", "At a charge of −1 the defect can capture a hole from the valence-band top, which frees 1.36 eV. The atoms then move, by 1.5 amu^½ Å in mass-weighted distance, and give 0.24 eV to phonons, so the emission peaks at 1.12 eV. Of that relaxation, 0.05 eV is the correction for the cell's size, mostly for the ions' polarisation beyond it. The motion and its forces are only those within the cell. By the forces that set off that motion, the phonons' mean energy is 38 meV, and so the Huang–Rhys factor is 6.2. That makes the band 0.23 eV wide at half its height in the cold, and 0.28 eV at 300 K. The two states' parabolas cross 1.3 eV up, which is the classical barrier to capture without light. Any error in HSE06's gap passes into these energies. Stiff modes rule the phonons' mean energy, so the Huang–Rhys factor is a lower bound. In our tests in GaN, this method's emission peaks were 0.15 to 0.9 eV too low.", "That near the valence-band top, and at so high a charge, (+3/+2) and (+2/+1) may not lie in the gap at all, given the error of the correction for the cell's size. The search stops at a charge of +3, though the defect has more electrons to lose. So a level may be missing, and the formation energy too high where the Fermi level is low.", "With the Fermi level at the valence-band top, the formation energy is 11.77 eV at a charge of −3. By these runs that charge is never stable, and in a larger cell the defect may not keep it.", "The size correction reaches 2.1 eV, so the energy at a charge of +3 is less sure. The level (+3/+2) lies inside r²SCAN's own valence band, and would leave the gap if it moved with that edge to HSE06's. The level (+2/+1) lies inside r²SCAN's own valence band, and would leave the gap if it moved with that edge to HSE06's. The charge +2 is stable by only 0.03 eV, which is within this method's error, so it may not be stable at all. Each charge's spin was chosen at a k-point that splits degenerate levels, and in PBEsol unless another came close there, so a higher one may be the true one. Only its likeliest places were calculated, so a lower one may have been missed. Only the nearest neighbours are listed, so longer bonds may be left out.", "Another form of this crystal is 1 meV per atom lower, so this one may be unstable to a distortion that this supercell can't hold."]}, "run_times": {"this_property": ["Our DFT code, r²SCAN single point (8 atoms, 75 k-points): 6 s on 4 vCPUs (AMD EPYC).", "Our DFT code, HSE06 single point with band energies (8 atoms, 75 k-points, bands at 3 k-points): 28 s on 16 vCPUs (AMD EPYC).", "Our DFT code, r²SCAN single point with band energies (8 atoms, 147 k-points, bands at 4 k-points): 9 s on 4 vCPUs (AMD EPYC).", "Our DFT code, r²SCAN DFPT Γ-point phonons, permittivity and Born charges with their ground state (8 atoms, 5×5×5 k-mesh, further k-points of its own for the field's response): 27 s on 16 vCPUs (AMD EPYC).", "pydefect, finite-size charge corrections, 34 runs: 2 to 3 s each on 4 vCPUs (AMD EPYC), summing to 71 s.", "Its runs, timed or not, include those on the perfect crystal, and any on an element, but not those behind its hull of competing phases."]}}